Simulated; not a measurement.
{"formula": "BaInGa2Sn", "space_group": "Imm2", "property": "optical response and colour of a metal", "method": {"name": "r²SCAN", "program": "dft", "known_error": "In our tests on 21 metals, its reflectance near 633 nm missed the measured one by 4 percentage points in the median, but by 19 to 28 in copper, TiN and AuAl₂, and in an earlier test by 38 in VN."}, "notes": ["The spectrum is that of independent particles, without local fields or spin–orbit coupling. The free electrons' damping isn't calculated, but taken as 0.1 eV. The transitions between bands are smeared by 0.1 eV, and their lifetimes, which would smooth peaks and dips, are left out.", "A reflectance is a flat surface's at normal incidence, and the colour is that of its mirror reflection in daylight. They and ε are means over polarisations. The film is free-standing and has that mean ε, and the sunlight is AM1.5G. The sphere is far smaller than the wavelength, and a value for a range is a mean over photon energy.", "The lowest plasmon is taken as the first energy at which ε₁ rises through zero with an ε₂ under 2, or under 5 if that zero is sharp. The strongest peak of energy loss can lie far higher. Over 8 eV ε₁ often grazes zero, so the plasmon can be many eV wide, and another zero could have counted. Its energy hasn't been tested against measurement.", "The remaining notes are on the crystal's structure and ground state.", "r²SCAN puts grey tin, the reference for Sn, about 0.1 eV per atom too far below white tin, the metal (against the real difference in Mehl et al., arXiv:2010.07168). So a metal's formation energy can be about 0.1 eV too high for each Sn atom, as our fit to measured intermetallics also finds, with a wide scatter. That changes its energy above the hull only where elemental Sn is a competing phase."], "values": {"unscreened_plasma_energy_of_free_electrons_eV": 4.49, "least_unscreened_plasma_energy_over_polarisations_eV": 1.91, "polarisation_of_plasmon_and_onset": "along b", "lowest_plasmon_eV": 11.39, "interband_onset_eV": null, "reflectance_percent": {"450 nm": 64, "550 nm": 60, "633 nm": 59, "650 nm": 59}, "permittivity_at_633_nm": {"ε1": 1.5, "ε2": 28}, "interband_ε2": {"0.5 eV": 51, "0.75 eV": 39, "1 eV": 26, "1.25 eV": 26, "1.5 eV": 25, "2 eV": 28, "3 eV": 16, "5 eV": 4.7}, "colour_CIELAB": {"L*": 82, "a*": 0, "b*": -3, "C*": 3}, "sunlight_absorbed_by_an_opaque_piece_percent": 38, "daylight_through_a_10_nm_film_percent": 15, "width_of_hyperbolic_range_eV": 0.0, "absorption_of_a_small_sphere_in_water_um2_per_um3": {"400 to 700 nm": 11, "700 to 1350 nm": 4.4}, "mean_interband_ε2_from_800_to_2500_nm": 32}, "structure": {"cell": {"a": 4.956, "b": 4.988, "c": 10.906}, "sites": [["Ba", "2a", 0, 0, 0], ["In", "2b", 0, 0.5, 0.2566], ["Ga", "2a", 0, 0, 0.3634], ["Ga", "2b", 0, 0.5, 0.7545], ["Sn", "2a", 0, 0, 0.6135]], "relaxed_in": "r²SCAN", "starting_structure": "a calculated one from the Alexandria database"}, "ground_state": {"method": "r²SCAN", "program": "dft", "energy_above_hull_meV_per_atom": 37, "magnetic_order": "none"}, "notes_on_the_results": {"notes": ["The free electrons' plasma energy is 4.49 eV (5.3 along a, 5.4 along b and 1.9 along c). The plasmon is given for light polarised along b, where the crystal conducts best. With the transitions between bands, the lowest plasmon lies at 11.39 eV, where that polarisation's ε₁ rises through zero and ε₂, with the free electrons' part, is 0.27.", "Up to 8 eV, the mean ε₂ of the transitions between bands has a local peak of 50 at 0.5 eV. For light polarised along b, the ε₂ of the transitions between bands is already over 1 at 0.3 eV, the lowest energy that is looked at, so no onset is given. A clear window, in which it stays under 1 just above the plasmon, is looked for only where the plasmon lies under 5 eV.", "At 633 nm, by axis, ε is −0.12 + 24i along a, −2.8 + 24i along b and 7.5 + 37i along c. Depending on the polarisation, it reflects 57% along a, 59% along b and 61% along c, a contrast of 4 points.", "The absorption of a small sphere of it in water has no strong, clear peak between 0.5 and 5 eV, but rises to 101 μm² per μm³ by 5 eV. The sphere's plasmon needs ε₁ near −3.5 and a small ε₂.", "From 0.3 eV, the lowest energy that is looked at, to 2.15 eV, ε₁ is negative for one polarisation and positive for another. But to count as hyperbolic it has to be larger in size than ε₂ in both, and no such range is 0.05 eV wide. Within that stretch it comes nearest at 0.84 eV, where ε is −30 + 47i along a, −39 + 46i along b and 23 + 14i along c."]}, "run_times": {"this_property": ["r²SCAN single point with independent-particle optics (5 atoms, 432 k-points, 76 bands, k·p interpolation between the k-points): 85 s on 4 vCPUs (AMD EPYC)."]}}